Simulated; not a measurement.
{"formula": "Cs2LiRuI6", "space_group": "P-3m1", "property": "altermagnetism and spin splitting", "method": {"name": "r²SCAN+rVV10", "program": "dft", "known_error": "Its classing of a given order agreed with a second analysis for all 137 antiferromagnets in our tests, so it is as sure as the calculated order and structure."}, "notes": ["These values belong to the calculated collinear order, which may well not be the real one, and another order would have others.", "The values leave out spin–orbit coupling.", "The remaining notes are on the crystal's structure and ground state.", "Without a U, the gap in r²SCAN+rVV10 of a compound with moments on an open d shell can be several times too narrow.", "The magnetic orders were compared without spin–orbit coupling, which is strong on Ru, and can change which is lowest.", "r²SCAN+rVV10 can choose the wrong magnetic order, or give one to a crystal that really has none."], "caution": "The crystal's structure or ground state is in some doubt; see the notes after the results.", "structure": {"cell": {"a": 7.991, "c": 6.818}, "sites": [["Cs", "2d", "1/3", "2/3", 0.2559], ["Li", "1a", 0, 0, 0], ["Ru", "1b", 0, 0, 0.5], ["I", "6i", 0.1618, 0.8382, 0.7293]], "relaxed_in": "r²SCAN+rVV10", "starting_structure": "a calculated one, made by putting other elements into a structure from the Materials Project or the Crystallography Open Database and relaxing it with the learned potential PET-OMat"}, "values": {"is_altermagnet": false, "largest_spin_moment_within_a_sphere_μB": 0.82}, "ground_state": {"method": "r²SCAN+rVV10", "program": "dft", "energy_above_hull_meV_per_atom": 2, "magnetic_order": "antiferromagnetic", "kind_of_order_is_decided_in_this_method": false}, "notes_on_the_results": {"notes": ["In the calculated order, spins are opposed in all of the Ru–Ru pairs at 6.82 Å and in 2/3 at 7.99 Å. The real crystal's pattern can be another.", "It isn't an altermagnet, since a translation takes one spin's atoms to the other's, which makes the two spins' bands the same at every k-point. None of the orders that were searched is one.", "The remaining notes are on the crystal's structure and ground state.", "The magnetic order is undecided, since the states that were compared may fill their orbitals differently.", "In its magnetic order, a distortion strains the crystal by up to 0.8% and shifts atoms by up to 0.03 Å, which is averaged out in the structure that is given.", "The ground state's band edges weren't searched for again with spin–orbit coupling, so its gap with that may be too wide."]}}